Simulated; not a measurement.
{"formula": "RbSmMo2O8", "space_group": "Pbcn", "property": "electric field gradients and quadrupole couplings", "method": {"name": "r²SCAN", "program": "our DFT code", "known_error": "In our tests on 74 crystals, 83 quadrupole couplings of various elements lay typically 10% from the measured ones, and within 25% four times in five, though small ones can be far off."}, "notes": ["The gradients are for atoms at rest. Vzz is the tensor's principal value of largest size. A coupling is the size of eQVzz/h, for the isotope's tabulated quadrupole moment Q (Stone, IAEA, INDC(NDS)-0833, 2021). A site's number counts its element's sites in the structure's order.", "Any hyperfine field from the 4f moments of Sm is left out.", "The remaining notes are on the crystal's structure and ground state.", "Sm is calculated as trivalent, with its 4f electrons held in the core, so their moment and levels are left out. Its PAW file is pslibrary's, regenerated with an added f projector that was set by agreement with VASP.", "Sm's empty 4f level may really lie below the conduction band, and narrow the gap.", "The gap in r²SCAN is usually too narrow, unless a real 4f level lies inside it."], "caution": "The crystal's structure or ground state is in some doubt; see the notes after the results.", "structure": {"cell": {"a": 5.142, "b": 19.161, "c": 8.147}, "sites": [["Rb", "4c", 0, 0.2282, 0.25], ["Sm", "4c", 0, 0.9945, 0.25], ["Mo", "8d", 0.0208, 0.4011, 0.5134], ["O", "8d", 0.1017, 0.3174, 0.9783], ["O", "8d", 0.2253, 0.4037, 0.3393], ["O", "8d", 0.2473, 0.4641, 0.0019], ["O", "8d", 0.2369, 0.41, 0.6834]], "relaxed_in": "r²SCAN", "starting_structure": "a measured one from the Crystallography Open Database"}, "values": {"sites": {"Rb": {"Vzz_1e21_V_per_m2": 3.34, "asymmetry": 0.57, "Vzz_axis": "at 62° to its shortest bond (to O)", "isotope": "87Rb", "quadrupole_coupling_size_MHz": 10.8, "highest_NQR_line_MHz": 5.67}, "Sm": {"Vzz_1e21_V_per_m2": null}, "Mo": {"Vzz_1e21_V_per_m2": -8.37, "asymmetry": 0.32, "isotope": "95Mo", "quadrupole_coupling_size_MHz": 4.45, "highest_NQR_line_MHz": 1.31}, "O1": {"Vzz_1e21_V_per_m2": 0.82, "asymmetry": 0.7, "isotope": "17O", "quadrupole_coupling_size_MHz": 0.51, "highest_NQR_line_MHz": 0.142}, "O2": {"Vzz_1e21_V_per_m2": 2.46, "asymmetry": 0.75, "isotope": "17O", "quadrupole_coupling_size_MHz": 1.52, "highest_NQR_line_MHz": 0.419}, "O3": {"Vzz_1e21_V_per_m2": 3.11, "asymmetry": 0.68, "isotope": "17O", "quadrupole_coupling_size_MHz": 1.93, "highest_NQR_line_MHz": 0.537}, "O4": {"Vzz_1e21_V_per_m2": 2.9, "asymmetry": 0.57, "isotope": "17O", "quadrupole_coupling_size_MHz": 1.8, "highest_NQR_line_MHz": 0.51}}}, "ground_state": {"method": "r²SCAN", "program": "our DFT code", "energy_above_hull_meV_per_atom": 0, "magnetic_order_without_4f_moments": "none"}, "notes_on_the_results": {"notes": ["In 10²¹ V/m², Vzz comes out as −10.2 (asymmetry 0.56) at Sm. That isn't given as a value, since the 4f electrons are frozen as a round shell, which leaves out their own gradient.", "The remaining notes are on the crystal's structure and ground state.", "Learned potentials relaxed some other structures of this formula and put them higher, and DFT didn't calculate them, so one may still be lower."]}, "run_times": {"this_property": ["Our DFT code, r²SCAN single point with electric field gradients (48 atoms, 48 k-points): 28 s on 16 vCPUs (AMD EPYC)."]}}